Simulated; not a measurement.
{"formula": "KNbO3", "space_group": "P4mm", "property": "effective masses", "method": {"name": "r²SCAN without spin–orbit coupling or phonons, as the bare bands' conductivity masses, averaged over each edge's carriers at 300 K", "program": "The DFT code and BoltzTraP2 26.3.1", "known_error": "In our tests against HSE06 with spin–orbit coupling, r²SCAN's mean masses were 8% off for the electrons of 12 semiconductors and 13% off for the holes of nine, which were mostly too light."}, "notes": ["A carrier's mass is the harmonic mean over directions.", "The distance to the next band is the least at one k-point, among the states within 0.1 eV of the edge.", "Values are capped at 50 mₑ. A heavier mass is only rough, and the interpolation's noise can make it far too light.", "The remaining notes are on the crystal's structure and ground state.", "The gap in r²SCAN is typically 20 to 30% too narrow, by our tests."], "structure": {"cell": {"a": 3.975, "c": 4.107}, "sites": [["K", "1a", 0, 0, 0], ["Nb", "1b", 0.5, 0.5, 0.4829], ["O", "1b", 0.5, 0.5, 0.0337], ["O", "2c", 0.5, 0, 0.5269]], "relaxed_in": "r²SCAN", "starting_structure": "a calculated one from the Materials Project"}, "values": {"electron_mass_mₑ": 0.46, "electron_masses_by_direction_mₑ": {"in the ab plane": 0.31, "along c": 15}, "electron_density_of_states_mass_mₑ": 1.0, "effective_density_of_conduction_states_at_300_K_per_cm3": 2.6e+19, "conduction_bottom_at": "Γ", "distance_to_the_next_conduction_band_eV": 0.68, "hole_mass_mₑ": 1.7, "hole_masses_by_direction_mₑ": {"in the ab plane": 1.1, "along c": "over 50"}, "hole_density_of_states_mass_mₑ": 3.7, "effective_density_of_valence_states_at_300_K_per_cm3": 1.8e+20, "valence_top_at": "A", "distance_to_the_next_valence_band_eV": 0.18}, "ground_state": {"method": "r²SCAN", "program": "dft", "energy_above_hull_meV_per_atom": 0, "magnetic_order": "none"}, "notes_on_the_results": {"notes": ["Holes, whose edge lies at A: 1.13 mₑ in the ab plane and 150 along c, with a harmonic mean of 1.68. Their density-of-states mass, with all bands and valleys, is 3.71 mₑ. At the edge's own wavevector, the next band lies 0.28 eV lower. Among the states within 0.1 eV of the edge, that vertical distance falls to about 0.18 eV."]}, "run_times": {"this_property": ["r²SCAN single point with band energies, 6 runs (5 atoms, 128 k-points): from 7 s (bands at 90 k-points) to 10 s (bands at 320 k-points) on 4 vCPUs (AMD EPYC), summing to 53 s.", "BoltzTraP2, band interpolation and Boltzmann transport (5 atoms, 4 bands, 776 irreducible k-points): 61 s on 4 vCPUs (AMD EPYC).", "Together these used 7.6 vCPU-minutes."]}}